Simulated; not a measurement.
{"formula": "CsErNb6Br18", "space_group": "P-31c", "property": "orbital make-up of the electronic states", "method": {"name": "r²SCAN+rVV10, with Löwdin's projections of the states", "program": "our DFT code", "known_error": "In our tests on 61 crystals, our DFT code and VASP agreed within 0.05 eV on a centre and 1 point on a share nine times in ten, but another choice of orbitals often changes a share by 10 to 60% of itself, and typically moves a centre by 0.1 eV, or by 0.3 for an early metal's d and 0.7 for a metal's p."}, "notes": ["Our DFT code projects the states on free atoms' orbitals, made orthogonal by Löwdin's method, and our own script averages over energy, so counts and shares are approximate.", "A shell's centre is the mean energy of the middle 80% of its filled states, over all its element's atoms, and its marks are the means around their 10% and 90% points. Its count includes its share of the bonds, so a formally empty shell has one too.", "Energies are from the valence-band top, and states are counted down to −17 eV. A shell may have gaps between its marks, so its centre is a mean and needn't be a level. Weight in a distant band can pull a mark far out, and the centre too.", "The shares of the highest filled and the lowest empty state are means over any states that are degenerate with them. Those within 0.3 eV can differ, since a flatter band nearby can outweigh that state.", "The rest of the states lies in shells that aren't named, such as most elements' outer s, or in no orbital, as between the atoms. Most metals' empty p shells aren't projected on, so their neighbours' counts and shares take in part of that weight.", "The empty d shell of Cs isn't projected on, so the other atoms' shares take in part of that weight.", "The d shell of Er is wide enough to take in part of the neighbours' states, so its weight in the filled states can be too high.", "These states are calculated without spin–orbit coupling, which would split Br 4p and Cs 5p.", "The remaining notes are on the crystal's structure and ground state.", "Er is calculated as trivalent, with its 4f electrons held in the core, so their moment and levels are left out. Its PAW file is pslibrary's, regenerated with an added f projector that was set by agreement with VASP."], "caution": "The crystal's structure or ground state is in some doubt; see the notes after the results.", "values": {"filled_shells": {"Cs 5p": {"electrons_per_atom": 6.0, "centre_eV": -8.93, "lower_mark_eV": -8.9, "upper_mark_eV": -8.9}, "Er 5d": {"electrons_per_atom": 1.7, "centre_eV": null, "lower_mark_eV": null, "upper_mark_eV": -2.5}, "Nb 4d": {"electrons_per_atom": 4.0, "centre_eV": -2.96, "lower_mark_eV": null, "upper_mark_eV": -0.9}, "Br 4p": {"electrons_per_atom": 5.3, "centre_eV": -3.77, "lower_mark_eV": -5.5, "upper_mark_eV": -2.2}}, "shares_within_0.3_eV_of_the_valence_band_top_percent": {"Nb 4d": 60, "Br 4p": 36, "the rest": 4}, "shares_within_0.3_eV_of_the_conduction_band_bottom_percent": {"Nb 4d": 77, "Br 4p": 19, "the rest": 3}, "shares_of_the_highest_filled_state_percent": {"Nb 4d": 58, "Br 4p": 38, "the rest": 4}, "shares_of_the_lowest_empty_state_percent": {"Nb 4d": 74, "Br 4p": 22, "the rest": 4}}, "structure": {"cell": {"a": 9.685, "c": 18.114}, "sites": [["Cs", "2c", "1/3", "2/3", 0.25], ["Er", "2d", "2/3", "1/3", 0.25], ["Nb", "12i", 0.0376, 0.1907, 0.566], ["Br", "12i", 0.0446, 0.2348, 0.338], ["Br", "12i", 0.0821, 0.4513, 0.6619], ["Br", "12i", 0.1447, 0.4236, 0.0009]], "relaxed_in": "r²SCAN+rVV10", "starting_structure": "a calculated one from the Materials Project"}, "ground_state": {"method": "r²SCAN+rVV10", "program": "our DFT code", "energy_above_hull_meV_per_atom": 0, "magnetic_order_without_4f_moments": "none"}, "notes_on_the_results": {"notes": ["Part of Er 5d lies far down, among the s bands, which pull its lower mark down to −15.4 eV, and can pull its centre too, which comes out at −4.99 eV, so neither is given as a value.", "Part of Nb 4d lies far down, among the s bands, which pull its lower mark down to −7.5 eV, so that isn't given as a value.", "The highest energy at which Cs 5p holds most of the states is −8.90 eV, and the next band begins 2.60 eV above that.", "The remaining notes are on the crystal's structure and ground state.", "At its size, the gap in r²SCAN+rVV10 is typically 20 to 40% too narrow, by our tests, and can be under half the real one."]}, "run_times": {"this_property": ["Our DFT code, r²SCAN+rVV10 single point with density of states (52 atoms, 3×3×3 k-mesh, 147-point k-mesh for the density of states): 2.8 min on 16 vCPUs (AMD EPYC)."]}}